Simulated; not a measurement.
{"formula": "LaSc2Zr", "space_group": "R3m", "property": "plasma frequency and Fermi velocity", "method": {"name": "r²SCAN", "program": "The DFT code and BoltzTraP2 26.3.1", "known_error": "In our tests on 28 metals, its plasma frequencies missed the measured ones by 13% in the median and were mostly too high, most of all in the magnets Fe and FeSn, at 1.7 and 2.6 times the measured."}, "notes": ["BoltzTraP2 interpolated the bands from 1456 irreducible k-points. The sums over the Fermi surface are at 300 K, without spin–orbit coupling. The plasma frequency is Drude's, unscreened. All electrons are taken to have one mean free path λ, which isn't calculated. Correlations that make electrons heavier are left out.", "These are the figures of the magnetic order that is given, and can change much with that order."], "caution": "The crystal's structure or ground state is in some doubt; see the notes after the results.", "values": {"plasma_frequency_eV": 3.08, "rms_fermi_velocity_1e5_m_per_s": 3.04, "resistivity_times_mean_free_path_1e-16_ohm_m2": 16.7, "lowest_plasma_frequency_eV": 1.99, "highest_plasma_frequency_eV": 3.5, "resistivity_times_mean_free_path_along_best_axis_1e-16_ohm_m2": 13.4, "resistivity_times_mean_free_path_along_worst_axis_1e-16_ohm_m2": 33.1, "spin_polarisation_of_current_percent": 6}, "structure": {"cell": {"a": 3.377, "c": 32.599}, "sites": [["La", "3a", 0, 0, 0], ["Sc", "3a", 0, 0, 0.4224], ["Sc", "3a", 0, 0, 0.5754], ["Zr", "3a", 0, 0, 0.1654]], "relaxed_in": "r²SCAN", "starting_structure": "a calculated one from the Alexandria database"}, "ground_state": {"method": "r²SCAN", "program": "dft", "energy_above_hull_meV_per_atom": 88, "magnetic_order": "ferrimagnetic", "kind_of_order_is_decided_in_this_method": false}, "notes_on_the_results": {"notes": ["The plasma frequency is 3.50 eV in the ab plane and 1.99 along c, with a root mean square of 3.08.", "The resistivity times λ is 13.4 × 10⁻¹⁶ Ω m² in the ab plane and 33.1 along c, with a harmonic mean of 16.7.", "The mean plasma frequency is 2.11 eV for the spin of the positive moments and 2.24 eV for the spin of the negative moments, which add in squares. In these sums the two spins have 0.55 and 0.51 states per eV and atom, with root-mean-square velocities of 2.89 and 3.19 × 10⁵ m/s. With one relaxation time, the current's spin polarisation is 6%, in favour of the spin of the negative moments.", "The remaining notes are on the crystal's structure and ground state.", "The magnetic order is undecided, since the lowest states are too close to rank with confidence. DFT often gives a metal weak moments that the real one lacks, so this one's may not be real."]}, "run_times": {"this_property": ["r²SCAN single point with band energies, 7 runs (4 atoms, 2,000 k-points, spin-polarised): from 44 s (bands at 198 k-points) to 1.9 min (bands at 320 k-points) on 16 vCPUs (Intel Xeon), summing to 8.2 min.", "BoltzTraP2, band interpolation and Boltzmann transport, 4 runs (4 atoms, 11 bands): from 7 s (88 irreducible k-points) to 17 s (1,456 irreducible k-points) on 4 vCPUs (AMD EPYC), summing to 40 s.", "Together these used 2.2 vCPU-hours."]}}